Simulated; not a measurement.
{"formula": "ZrSi2", "space_group": "Cmcm", "property": "Seebeck coefficient against doping and temperature", "of": {"carriers": "electrons"}, "method": {"name": "Boltzmann equation at a constant relaxation time, on r²SCAN's bands with spin–orbit coupling", "program": "The DFT code and BoltzTraP2 26.3.1", "known_error": "In our tests on six undoped semimetals at 300 K, it had the wrong sign in four, and missed the measured coefficients by 9 to 177 μV/K. In later tests with the DFT code on ScAs and WSi₂, whose bands overlap by over 1 eV, it had the right signs, and missed their small coefficients by up to 7 μV/K. Our only test on a doped crystal whose bands overlap by over 0.1 eV in r²SCAN was Cu₃SbSe₄, which is really a semiconductor, and there it missed measured coefficients by up to 340 μV/K."}, "notes": ["Each mass is that of one parabolic band with as many electrons and the same conductivity or Seebeck coefficient. Those are of the electrons alone, and count the undoped crystal's own among them.", "The values without an axis are for grains of all orientations side by side.", "While one sign of carrier conducts, the coefficient depends on how the relaxation time changes with energy, and not on its length. The second set of values has scattering in proportion to the density of states, which in doped crystals missed measurements by more, nearly always falling short, and sometimes had the wrong sign. Among undoped semimetals it had the measured sign in CoSi, NbP, NbAs, TaAs and ScAs, but on r²SCAN's bands not in Fe₂VAl.", "Doping only moves the Fermi level in the static crystal's bands, which is crude at 10²¹ per cm³. Phonon drag and polarons are left out, and whether the crystal can be so doped or so heated isn't calculated."], "caution": "Some of these results are doubtful; see the notes after them.", "structure": {"cell": {"a": 3.687, "b": 14.87, "c": 3.666}, "sites": [["Zr", "4c", 0, 0.1059, 0.25], ["Si", "4c", 0, 0.4483, 0.25], ["Si", "4c", 0, 0.7497, 0.25]], "relaxed_in": "r²SCAN", "starting_structure": "a measured one from the Crystallography Open Database"}, "values": {"seebeck_coefficient_microvolt_per_K": null}, "ground_state": {"method": "r²SCAN", "program": "dft", "energy_above_hull_meV_per_atom": 0, "magnetic_order": "none"}, "notes_on_the_results": {"notes": ["The interpolation misses further points by about 21 meV, which is more than our check allows. So the figures are only a guide, and aren't counted as this crystal's values.", "The undoped crystal's own electrons and holes change the coefficient by 10 μV/K or more up to 10²¹ per cm³ at 300 K, up to 10²¹ at 600 K and up to 10²¹ at 900 K, and the second set's often at heavier doping and lower temperature too. Those values hang on the overlap, and on giving electrons and holes the same relaxation time.", "The bands have an overlap of 1.15 eV, against an overlap of 1.09 eV without spin–orbit coupling. A narrow gap or an overlap can change much with the method, and these results with it.", "Within 0.3 eV of their bottom, the conduction bands have minima at the zone-boundary point k = (0.5, 0.5, 0) (2 valleys), at a point near k = (0, 1, 0.44) (2 valleys, 0.05 eV higher), at a point near k = (0.33, 1, 0.11) (4 valleys, 0.08 eV higher), at a point near k = (0.04, 0, 0.28) (4 valleys, 0.14 eV higher) and further off at other points. Here k is in the reciprocal axes of the conventional cell. Valleys with a barrier of under 15 meV between them count as one.", "BoltzTraP2 interpolated the bands from 815 k-points that symmetry leaves distinct, and misses further points in and around the overlap by about 21 meV.", "If the real crystal has a gap, even HSE06 may leave it too narrow or closed, since the structure was relaxed without one, which can move the bonds that set it.", "The undoped values hang on the overlap, and the coefficient above all on the assumption that electrons and holes have the same relaxation time. At 300, 600 and 900 K the two sets disagree even in its sign, so the bands alone don't settle it.", "The highest power factor is sought among the dopings of 10¹⁷ to 10²¹ per cm³ that give the coefficient the carriers' own sign, and leave the Fermi level within 0.5 eV of the overlap. At 300 and 600 K it is still rising at one of those limits. At 300, 600 and 900 K its coefficient is under 100 μV/K in size, so the carriers' own conduction of heat would leave a poor thermoelectric."]}, "run_times": {"this_property": ["r²SCAN+SOC single point with band energies, 4 runs (6 atoms, 512 k-points): from 11 s (bands at 79 k-points) to 19 s (bands at 293 k-points) on 16 vCPUs (AMD EPYC), summing to 57 s.", "BoltzTraP2, band interpolation and Boltzmann transport (6 atoms, 8 bands, 815 irreducible k-points): 36 s on 4 vCPUs (Intel Xeon).", "BoltzTraP2, band interpolation and search for valleys (6 atoms, 8 bands, 815 irreducible k-points): 32 s on 4 vCPUs (Intel Xeon).", "Together these used 20 vCPU-minutes."]}}